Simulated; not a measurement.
{"formula": "Y4GeO8", "space_group": "Pnma", "property": "point defect", "of": {"defect": "interstitial Y"}, "method": {"name": "HSE06 supercell at one k-point, with the atoms held where r²SCAN left them after a search in PBEsol, and corrected for its size", "program": "VASP 6.6.1, with our DFT code for the band gap and the permittivities, and pydefect 0.10.1 for the correction"}, "notes": ["Charges from +3 to +1 were calculated, in a supercell of 104 atoms whose images lie 8.9 Å apart. There, at one mean-value k-point, away from Γ, VASP relaxed eight defect structures with PBEsol, and then, with r²SCAN, the best at each charge that the defect held. A relaxation stops, often at its first step in the second functional, once it is predicted to gain under 4 meV more in the first or 8 meV in the second, and that gain is counted. One that runs out of steps may have up to 50 meV left. The size correction (after Kumagai and Oba) uses a static permittivity of 11.3 to 15.3 by axis.", "Only its likeliest places were calculated, so a lower one may have been missed. Only the nearest neighbours are listed, so longer bonds may be left out.", "The remaining notes are on the crystal's structure and ground state.", "The gap in r²SCAN is typically 20 to 30% too narrow, by our tests."], "caution": "Some of these results are doubtful; see the notes after them.", "values": {"host_band_gap_eV": 5.0, "stable_charges": null, "transition_levels": [{"charges": "+3/+1", "above_valence_band_eV": 2.61, "below_conduction_band_eV": 2.4}, {"charges": "+1/0", "above_valence_band_eV": null, "below_conduction_band_eV": null}]}, "structure": {"cell": {"a": 18.201, "b": 7.098, "c": 5.438}, "sites": [["Y", "4c", 0.0202, 0.25, 0.0251], ["Y", "4c", 0.2157, 0.25, 0.0289], ["Y", "8d", 0.0975, 0.0067, 0.531], ["Ge", "4c", 0.3205, 0.25, 0.491], ["O", "4c", 0.1215, 0.25, 0.2767], ["O", "4c", 0.1214, 0.25, 0.7764], ["O", "4c", 0.3356, 0.25, 0.8132], ["O", "4c", 0.4016, 0.25, 0.3114], ["O", "8d", 0.0095, 0.5258, 0.2575], ["O", "8d", 0.2261, 0.5557, 0.8645]], "relaxed_in": "r²SCAN", "starting_structure": "a guess, made by putting other elements into another crystal's structure, and relaxing or resizing it with learned potentials"}, "ground_state": {"method": "r²SCAN", "program": "our DFT code", "energy_above_hull_meV_per_atom": 0, "magnetic_order": "none"}, "notes_on_the_results": {"notes": ["VASP then ran HSE06 on three of the defect's structures and on the perfect cell, with the atoms held. Those are the states that were stable in r²SCAN or might become so, and the hybrid hasn't tested any other charge. The valence-band top is the perfect cell's highest level, moved by r²SCAN's step from its k-point to the true top, and the gap of 5.0 eV is HSE06's by our DFT code.", "The study in r²SCAN has these doubts. No charge more negative than +1 was calculated. The defect may rearrange again to take more carriers, so which of those are stable isn't known. The hybrid ran only on its structures, so a level beside a charge of 0 isn't settled here either.", "As the Fermi level rises through the gap, the defect's charge seems to go from +3 to +1, then 0. (+3/+1) lies 2.61 eV above the valence-band top and 2.40 eV below the conduction-band bottom. It takes more than one electron at once (negative U), and there the charge +2 lies 0.77 eV higher. (+1/0) isn't settled: at a charge of 0, its electron might trap itself in so polar a crystal, and no distortion that would trap it was calculated. It isn't known whether the defect can turn negative.", "Counting from the valence-band top, the study from r²SCAN's energies, in the same gap, has (+3/+1) at 2.52 eV; (+1/0) not settled. Not all of that study's levels are settled.", "At a charge of +3, it has 6 O at 2.16 to 2.34 Å, and 4 Y atoms have moved 0.7 to 0.8 Å away from it. At a charge of +1, it has 5 O at 2.12 to 2.43 Å, and one Ge atom has moved 1.6 Å away from it.", "HSE06 often makes so wide a gap too narrow, by a few tenths of an eV or, in the widest, by over 2 eV, so levels may lie further from one edge or both than is given, and one just inside the true gap may be missed."], "on_the_method": {"known_error": "This sort of defect wasn't checked systematically, but donors' levels deeper than 0.1 eV were 0.3 eV from measured ones on average, and anion vacancies' 0.5 eV."}}, "run_times": {"this_property": ["Our DFT code, r²SCAN single point (52 atoms, 16 k-points): 28 s on 4 vCPUs (Intel Xeon).", "Our DFT code, HSE06 single point with band energies (52 atoms, 12 k-points, bands at 1 k-point): 2.0 min on 32 vCPUs (AMD EPYC).", "Our DFT code, r²SCAN single point with band energies (52 atoms, 24 k-points, bands at 4 k-points): 14 s on 16 vCPUs (AMD EPYC).", "Our DFT code, r²SCAN DFPT Γ-point phonons, permittivity and Born charges with their ground state (52 atoms, 16 k-points, further k-points of its own for the field's response): 5.3 min on 16 vCPUs (Intel Xeon).", "pydefect, finite-size charge corrections, 14 runs: 2 to 7 s each on 4 vCPUs, summing to 41 s.", "Its runs, timed or not, include those on the perfect crystal, and the semilocal search for the defect's structures."]}}